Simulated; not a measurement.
{"formula": "RbLiHfS3", "space_group": "Cmcm", "property": "point defect", "of": {"defect": "Al on Hf's site"}, "method": {"name": "HSE06 supercell at one k-point, with the atoms held where r²SCAN left them after a search in PBEsol, and corrected for its size", "program": "VASP 6.6.1, with our DFT code for the band gap and the permittivities, and pydefect 0.10.1 for the correction", "known_error": "Only two deep acceptors' levels were checked, which were 0.06 and 0.13 eV deeper than measured; it binds localised holes less deeply than our study in r²SCAN, by up to 2 eV in the widest gaps."}, "notes": ["Charges from +1 to −1 were calculated, in a supercell of 60 atoms whose images lie 10.0 Å apart. There, at one mean-value k-point, away from Γ, VASP relaxed nine defect structures with PBEsol, and then, with r²SCAN, the best at each charge that the defect held. A relaxation stops, often at its first step in the second functional, once it is predicted to gain under 4 meV more in the first or 8 meV in the second, and that gain is counted. One that runs out of steps may have up to 50 meV left. The size correction (after Kumagai and Oba) uses a static permittivity of 7 to 42 by axis.", "This Al has no valence electron left to give once the defect's charge is −1, so at +1 the further holes are on the host's atoms. Only the nearest neighbours are listed, so longer bonds may be left out.", "The remaining notes are on the crystal's structure and ground state.", "The gap in r²SCAN is typically 20 to 30% too narrow, by our tests."], "caution": "Some of these results are doubtful; see the notes after them.", "values": {"host_band_gap_eV": 2.51, "stable_charges": [1, -1], "transition_levels": [{"charges": "+1/-1", "above_valence_band_eV": 0.75, "below_conduction_band_eV": 1.76}]}, "structure": {"cell": {"a": 3.789, "b": 14.504, "c": 9.967}, "sites": [["Rb", "4c", 0, 0.2624, 0.25], ["Li", "4c", 0, 0.5432, 0.25], ["Hf", "4a", 0, 0, 0], ["S", "4c", 0, 0.9517, 0.25], ["S", "8f", 0, 0.3837, 0.5433]], "relaxed_in": "r²SCAN", "starting_structure": "a calculated one, made by putting other elements into a structure from the Materials Project or the Crystallography Open Database and relaxing it with the learned potential PET-OMat"}, "ground_state": {"method": "r²SCAN", "program": "our DFT code", "energy_above_hull_meV_per_atom": 6, "magnetic_order": "none"}, "notes_on_the_results": {"notes": ["VASP then ran HSE06 on four of the defect's structures and on the perfect cell, with the atoms held. Those are the states that were stable in r²SCAN or might become so, and the hybrid hasn't tested any other charge. The valence-band top is the perfect cell's highest level, moved by r²SCAN's step from its k-point to the true top, and the gap of 2.5 eV is HSE06's by our DFT code. These values leave out spin–orbit coupling, which narrows the ground state's gap by 0.02 eV.", "As the Fermi level rises through the gap, the defect's charge goes from +1 to −1. (+1/−1) lies 0.75 eV above the valence-band top and 1.76 eV below the conduction-band bottom. It takes more than one electron at once (negative U), and there the charge 0 lies 0.28 eV higher.", "Counting from the valence-band top, the study from r²SCAN's energies, in the same gap, has (+1/0) at 0.50 eV; (0/−1) at 0.70 eV. That study's energy at a charge of 0 isn't plain r²SCAN's, whose self-interaction tends to spread a carrier. The trapped hole's energy is taken from its orbital, as calculated in the same structure without that carrier.", "At a charge of −1, it has 6 S at 2.48 to 2.63 Å, where Hf had 6 S at 2.58 Å. At a charge of +1, it has 6 S at 2.26 to 2.66 Å, where Hf had 6 S at 2.58 Å, and lies 0.5 Å off the site, and two S have formed a bond of 2.14 Å.", "With self-interaction taken out, the study in r²SCAN traps a hole 0.70 eV from the valence-band top, at a charge of 0. Methods can differ by half an eV or more on such a carrier, even on one structure.", "HSE06 often makes so wide a gap too narrow, by a few tenths of an eV or, in the widest, by over 2 eV, so levels may lie further from one edge or both than is given, and one just inside the true gap may be missed.", "Another form of this crystal is 2 meV per atom lower, so this one may be unstable to a distortion that this supercell can't hold."]}, "run_times": {"this_property": ["Our DFT code, r²SCAN single point (12 atoms, 48 k-points): 9 s on 4 vCPUs (AMD EPYC).", "Our DFT code, HSE06 single point with band energies (12 atoms, 48 k-points, bands at 3 k-points): 77 s on 16 vCPUs (AMD EPYC).", "Our DFT code, r²SCAN single point with band energies (12 atoms, 80 k-points, bands at 4 k-points): 11 s on 4 vCPUs (AMD EPYC).", "Our DFT code, r²SCAN DFPT Γ-point phonons, permittivity and Born charges with their ground state (12 atoms, 81 k-points, 375-point k-mesh for the density and further k-points of its own for the field's response): 87 s on 16 vCPUs (AMD EPYC).", "pydefect, finite-size charge corrections, 15 runs: 2 to 3 s each on 4 vCPUs (Intel Xeon), summing to 32 s.", "Its runs, timed or not, include those on the perfect crystal, and the semilocal search for the defect's structures."]}}